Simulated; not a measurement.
{"step": "MoCl5* → MoCl4* + Cl*", "covered_by": "H*, 9 in the cell, or 7.3 a nm²", "face": "tetragonal MoSi₂(112)", "about": "Part of a network of reactions for the thermal atomic layer deposition of MoSi2 on itself. The slab was cut from the crystal at rev-vdW-DF2's lattice (a = 3.215, c = 7.867 Å), and is 8.3 Å thick, with its lowest 57% of atoms held and Si outermost. In rev-vdW-DF2 it had the lowest surface energy of 19 endings of 9 low-index faces that aren't polar, each in its smallest cell, at chemical potentials midway between those of the film's equilibria with its two neighbouring solids. In rev-vdW-DF2's tests of this slab with Cl, CO and an adatom, a finer k-mesh than the energies' moved an energy of adsorption by up to 0.02 eV (1.8%), a wider cell (where the site was the same) by 0.03 eV (2.3%), and more held layers by 0.09 eV (7.4%), where the percentages are of those energies' mean size. Its outer atoms shift off their symmetric places, in patterns that lie within 0.02 eV a cell of one another. The film is taken to be this form of the crystal, though it may grow in another, or be amorphous.", "method": "Plane-wave PAW DFT in our DFT code. rev-vdW-DF2 made the structures and vibrations, from starts that learned potentials proposed, and r²SCAN+rVV10, optB88-vdW and RPBE are single points on those structures. optB88-vdW is close kin to rev-vdW-DF2, so their agreement shows little. RPBE has no dispersion, so it binds large fragments too weakly, to the slab and to each other. A star marks what is adsorbed. Energies are electronic, with no zero-point energy unless they say so. PET-MAD ran with D3 dispersion. The slab is Mo24Si60, with its lowest 48 atoms held, in a cell of 1.24 nm² by 25 Å, with a dipole correction. Its k-mesh is 2×2 shifted for structures and 3×3 for energies, which are extrapolated from a Gaussian smearing of 0.2 eV. Each energy had a search for lower electronic states. rev-vdW-DF2's also tested for a magnet, and the other methods have spin only where it found one. In a bond or a structure the slab's atoms are marked (s) and the layer's (l), and z is from the slab's highest atom under the layer alone. Atoms count as bonded within 1.22 times the sum of their covalent radii plus 0.1 Å, and hollows of different stacking aren't told apart. Wavenumbers are with the slab held still, so by the reduced mass the stretch of a bond to one of its atoms is too low, by up to about half where that atom is much the lighter. The layer is held still too, so the stretch of a heavy atom's bond to one of its light atoms can be several times too low. The layer's copies are spectators, and whatever the equation names is added to them. Every structure has that same count, which stay whole on the slab but are arranged anew, and its energy is taken against the layer alone, as its own search arranged it, which needn't be the lowest way. What is added can squeeze the spectators into the rest of a small cell, which can cost more than on a wide face at this coverage. Only a metal atom that is added, bare or in a complex, may bond to spectators, and not if one of its ligands is their like. Any other bond to one counts as another species, and so as another step. Whether such a layer would form, or last at a process's temperature, isn't tested here. Each reactant and product is at its lowest found, in a cell of its own with the whole layer. But MoCl5* was sought by landing the free molecule, so a lower form may lie behind a barrier. A path may pass through such a form, and the values still count from the given one.", "the_layer_alone_in_rev-vdW-DF2": {"copies_by_their_bonds": {"H to 1 Si": 6, "H to 1 Mo and 1 Si": 3}}, "search": "The learned potential PET-MAD began 18 scans and 40 guesses with the bonds half made, tried tops in 112 further arrangements of the spectators, and refined the lowest. DFT tried 2 of its lowest paths, and a lower one may exist. Moves between sites, of the spectators too, are taken to be faster than the step.", "known_errors": ["Against 15 barriers of small molecules on Ru, Rh, Ir and NiAl, derived from measurements (three are those of functionals that match molecular beams, one of them RPBE), the mean absolute error was 0.41 eV (46% of the mean size) in rev-vdW-DF2, 0.50 (55%) in r²SCAN+rVV10, 0.35 (39%) in optB88-vdW and 0.16 (18%) in RPBE. On average rev-vdW-DF2 put the 7 from the gas 0.56 eV (77%) too low, the 5 splittings on the surface 0.29 eV (31%) too low and the 3 recombinations 0.28 eV (22%) too high. In rev-vdW-DF2, 29 differences between them of over 0.2 eV (0.87 on average) were 58% off, and 86% had the right sign. So rev-vdW-DF2 missed our pass mark (0.2 eV and 25%, with differences under 50% off and 85% right in sign). RPBE met it. Trends between faces are barely tested. No measured case had a halogen, a precursor or a large ligand, or was on Mo or a silicide.", "In all 26 whole reactions that were checked against tabulated enthalpies (of metal halides, carbonyls and RuO₄), all four methods put the way from the gaseous precursor to the film too far uphill, by a mean 1.6 to 1.9 eV a molecule (47% to 57% of the mean size). Their spread doesn't show this error, and how it's shared among the steps is unknown.", "That check is of clean faces. Among spectators only two values were checked, water's binding among O on Ru and CO's barrier to burning among O on Rh (with 0.44 of a layer, against the measured 0.5), and the mean absolute error was 0.18 eV (20% of the mean size) in rev-vdW-DF2, 0.33 (37%) in r²SCAN+rVV10, 0.18 (21%) in optB88-vdW and 0.27 (30%) in RPBE. These are too few for a pass.", "A lower arrangement may exist. A fragment that is no step's reactant has seldom had such a start.", "Of 161 random states and tops on covered faces, a search twice as long from another seed found one lower by over 0.1 eV for 29 (18%), by 1.12 eV at most, and only a higher one for 25. It found one for 1 of the 2 that had none.", "In 14 random cases with no spin in the narrower cells, VASP's r²SCAN+rVV10 gave the saddles' heights over their two ends within 0.008 eV of this program's on average (1.0% of their mean size), and 0.04 eV at worst."], "outcome": "The top is a saddle that was converged on DFT's forces, with a negative curvature along its mode. DFT relaxations from its two sides gave the structures before and after it. Those could stop at 0.05 eV/Å, so either may be a shelf and no true minimum.", "top_above_the_reactants_eV": {"covered": {"rev-vdW-DF2": 0.48, "r²SCAN+rVV10": 0.79, "optB88-vdW": 0.51, "RPBE": 0.64, "range": "0.31 eV, 51% of their mean size (0.31 eV without RPBE)"}, "clean": {"rev-vdW-DF2": 0.09, "r²SCAN+rVV10": -0.04, "optB88-vdW": 0.01, "RPBE": -0.14}}, "top_above_the_free_molecule_eV": {"covered": {"rev-vdW-DF2": -1.92, "r²SCAN+rVV10": -2.17, "optB88-vdW": -1.85, "RPBE": -0.11, "range": "2.06 eV, 136% of their mean size (0.32 eV without RPBE)", "signs": "agree"}, "clean": {"rev-vdW-DF2": -3.4, "r²SCAN+rVV10": -3.79, "optB88-vdW": -3.44, "RPBE": -2.05}}, "rise_of_the_top_from_the_clean_face_eV": {"rev-vdW-DF2": 1.48, "r²SCAN+rVV10": 1.62, "optB88-vdW": 1.59, "RPBE": 1.94, "range": "0.46 eV, 28% of their mean size (0.14 eV without RPBE)", "signs": "agree"}, "rates": {"about": "By transition-state theory, at kT/h over the highest in free energy of the top and the two sides, with no tunnelling, diffusion or count of equivalent paths. Where two fragments meet, a constant is per site, and is to be multiplied by both coverages. The adsorbate's atoms vibrate harmonically on a rigid slab, with imaginary modes and those under 50 cm⁻¹ raised to that, which understates the entropy of what is loosely bound. They leave out the layer's own vibrations and the entropy of its arrangements. The products apart have no energy here, so no rise to them is counted.", "°C": [200, 300, 400], "forward": {"rev-vdW-DF2_zero_point_change_to_the_top_eV": -0.01, "rev-vdW-DF2_prefactor_over_the_top_at_300_°C_per_s": "1.5e+12", "log10_rate_constant_per_s": {"rev-vdW-DF2": [7.1, 8.0, 8.6], "r²SCAN+rVV10": [3.8, 5.3, 6.3], "optB88-vdW": [6.8, 7.7, 8.4], "RPBE": [5.4, 6.6, 7.4], "range": [3.3, 2.7, 2.3], "range_without_RPBE": [3.3, 2.7, 2.3]}}, "from_the_gas": {"about": "Of an ideal gas that is trapped at every collision, and then either leaves or takes this step, on 15 sites a nm². It assumes a free way to where the path begins, which may be a ready hole in the layer, so the real chance may be orders of magnitude lower.", "collisions_per_site_and_s_at_10_Pa": [4900.0, 4400.0, 4100.0], "log10_chance_per_collision_if_the_way_in_is_free": {"rev-vdW-DF2": [0.0, 0.0, 0.0], "r²SCAN+rVV10": [0.0, 0.0, 0.0], "optB88-vdW": [0.0, 0.0, 0.0], "RPBE": [-5.2, -5.2, -5.1], "range": [5.2, 5.2, 5.1], "range_without_RPBE": [0.0, 0.0, 0.0]}}}, "in_rev-vdW-DF2": {"apart": {"MoCl5*": "Mo to 1 Mo and 1 Si; Cl to 1 Si (×3)", "MoCl4*": "Mo to 2 Si; Cl to 1 Si (×2)"}, "along_the_path": {"before": {"eV_against_the_top_on_the_structures_mesh": -0.02, "parting_Mo1–Cl5_Å": 2.73, "bonded": "Mo to 1 Mo and 2 Si; Cl to 1 Si (×4)"}, "top": {"eV_against_the_top_on_the_structures_mesh": 0.0, "parting_Mo1–Cl5_Å": 3.06, "bonded": "Mo to 1 Mo and 2 Si; Cl to 1 Si (×3)"}, "after": {"eV_against_the_top_on_the_structures_mesh": -0.64, "parting_Mo1–Cl5_Å": 4.43, "bonded": "Mo to 1 Mo and 2 Si; Cl to 1 Si (×2)"}}, "at_the_top": {"bonds_to_the_slab_Å": {"Mo1–Si(s)": [2.48, 2.58], "Mo1–Mo(s)": [3.28], "Cl2–Si(s)": [2.19], "Cl5–Si(s)": [2.17], "Cl6–Si(s)": [2.44]}, "own_bonds_Å": {"Mo1–Cl2": 2.6, "Mo1–Cl3": 2.42, "Mo1–Cl4": 2.33, "Mo1–Cl6": 2.46}, "bader_charge_e": -1.67, "bader_charges_e": {"Mo1": 1.19, "Cl2": -0.66, "Cl3": -0.52, "Cl4": -0.48, "Cl5": -0.68, "Cl6": -0.52}, "work_function_eV": {"the_layer_alone": 4.85, "with_it": 5.67}, "moment_of_the_cell_μB": 1.22, "wavenumbers_cm-1": "57i 42 59 73 85 102 118 129 137 142 170 182 197 265 278 284 299 354", "to_the_nearest_spectators_Å": ["Cl6–H(l) 2.84", "Cl6–H(l) 2.93", "Cl5–H(l) 3.21"], "structure_Å": "Mo1 0.00 0.00 1.68; Cl2 -1.60 -2.03 1.97; Cl3 -2.09 1.20 1.92; Cl4 0.17 -0.40 3.97; Cl5 2.88 -0.95 2.06; Cl6 1.05 2.14 2.28; Mo(s) -1.20 0.03 -1.37; Si(s) 1.05 -0.87 -0.52; Si(s) 0.39 1.75 -0.04; Si(s) -2.28 -1.83 -0.11; Si(s) 3.43 -1.15 -0.03; H(l) 2.81 2.29 0.05; H(l) 1.40 4.14 0.16; H(l) 1.62 -3.41 0.43"}}, "notes": ["MoCl5* is bound differently on the clean face (Mo to 2 Mo and 2 Si; Cl to 1 Si (×4)), so the two faces' values are of unlike states.", "Where a top lies below the reactants or the products, the barrier is only the rise to the higher of those."], "doubts": ["The barrier to getting through the layer from the gas has no estimate here, and may be what limits this step.", "Some of these results are doubtful; see the notes after them."], "notes_on_the_results": {"doubts": ["On PET-MAD 10 of 56 starts of MoCl5* broke up, so it may split where it reaches the slab, as most of those starts put it in a ready hole in the layer. Its state is only the lowest that stayed whole.", "In rev-vdW-DF2 2 of 5 starts of MoCl5* on the clean face didn't stay as they were. The lowest of those became MoCl* + 4 Cl*, 2.13 eV below the given state, which may be short-lived.", "On PET-MAD 25 of 112 starts of MoCl4* on the clean face broke up, so it may split as it lands. Its state is only the lowest that stayed whole.", "The top, with the layer, moves an atom of the slab by about 0.84 Å, so it doesn't simply lie on the face as that was cut."]}, "run_times": ["a search for a fragment's layers with the learned potential PET-MAD (113 atoms): 2,880 s on 16 vCPUs (AMD EPYC).", "anneals by molecular dynamics, and relaxations with a learned potential, and not DFT (93 atoms): 134 s on one shared H100.", "relaxations with a learned potential, and not DFT (93 atoms): 2 s on one shared H100.", "rev-vdW-DF2 relaxation of a slab in our DFT code, 5 runs (93 atoms): 46 to 81 s each on 16 vCPUs (AMD EPYC).", "rev-vdW-DF2 single point on a slab in our DFT code, with a search for lower electronic states, 4 runs (93 to 99 atoms): 22 to 240 s each on 16 vCPUs (AMD EPYC).", "a search for a fragment's poses with the learned potential PET-MAD (90 atoms): 1,091 s on 16 vCPUs (AMD EPYC).", "a search for a step's saddles with the learned potential PET-MAD, 2 runs (90 to 99 atoms): 1,444 to 3,542 s each on 16 vCPUs (AMD EPYC, Intel Xeon).", "a search for a fragment's poses among spectators with the learned potential PET-MAD (99 atoms): 912 s on 16 vCPUs (AMD EPYC).", "rev-vdW-DF2 search for a saddle and its ends in our DFT code, with the learned potential PET-MAD choosing the steps (99 atoms): 1,162 s on 16 vCPUs (AMD EPYC).", "r²SCAN+rVV10 single point on a slab in our DFT code, with a search for lower electronic states, 2 runs (93 to 99 atoms): 157 to 440 s each on 16 vCPUs (AMD EPYC).", "optB88-vdW single point on a slab in our DFT code, with a search for lower electronic states, 2 runs (93 to 99 atoms): 42 to 406 s each on 16 vCPUs (AMD EPYC, Intel Xeon).", "RPBE single point on a slab in our DFT code, with a search for lower electronic states, 2 runs (93 to 99 atoms): 32 to 144 s each on 16 vCPUs (AMD EPYC).", "rev-vdW-DF2 force constants of an adsorbate by finite differences in our DFT code (99 atoms): 1,013 s on 16 vCPUs (Intel Xeon)."]}